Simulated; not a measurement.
{"formula": "SbTeBr", "space_group": "P3m1", "property": "refractive index and optical absorption", "method": {"name": "r²SCAN with spin–orbit coupling, by independent particles, with the shift that would give HSE06's gap without the coupling, and without excitons, local fields or phonons", "program": "dft", "known_error": "In our tests it missed 15 measured gaps of compounds of Tl, Pb or Bi by 0.4 eV on average, mostly too low, and eight refractive indices were 4% too high."}, "notes": ["Each transition is smeared by 0.1 eV, which limits how well an onset is placed.", "Local fields would lower the index and the absorption most for light polarised perpendicular to its layers. In our tests on four layered semiconductors, that index less the one within the layers was 0.2 to 0.6 too high, so a large birefringence may be half the real one, and a small one many times too small or of the wrong sign.", "The onsets share the error of HSE06's gap. In our tests on 150 semiconductors to which it gave 1 to 4 eV, HSE06 missed the measured gap by 0.3 eV on average, and was up to about 1 eV too narrow in ionic ones.", "The remaining notes are on the crystal's structure and ground state.", "With spin–orbit coupling a gap in r²SCAN+rVV10 is usually too narrow, so it needn't be nearer the real one than the gap without."], "caution": "Some of these results are doubtful; see the notes after them.", "structure": {"cell": {"a": 4.18, "c": 6.572}, "sites": [["Sb", "1a", 0, 0, 0], ["Te", "1b", "1/3", "2/3", 0.2598], ["Br", "1c", "2/3", "1/3", 0.7159]], "relaxed_in": "r²SCAN+rVV10", "starting_structure": "a calculated one, made by putting other elements into a structure from the Materials Project or the Crystallography Open Database and relaxing it with the learned potential PET-OMat"}, "values": {"refractive_index_at_long_wavelengths": 3.46, "electronic_permittivity": 11.9, "refractive_index_at_589_nm": 4.25, "refractive_index_at_589_nm_by_polarisation": {"across c": 4.52, "along c": 3.68}, "birefringence_at_long_wavelengths": 0.397, "birefringence_at_589_nm": 0.833, "abbe_number": null, "onset_of_direct_absorption_at_1_per_μm_eV": 1.16, "onset_above_band_gap_eV": 0.17, "onset_of_direct_absorption_at_10_per_μm_eV": 1.81, "direct_absorption_at_589_nm_per_μm": 16, "efficiency_of_an_ideal_solar_cell_0.5_μm_thick_by_direct_absorption_percent": 26.8}, "ground_state": {"method": "r²SCAN+rVV10", "program": "dft", "energy_above_hull_meV_per_atom": 0, "magnetic_order": "none"}, "notes_on_the_results": {"notes": ["Every transition is moved up by 0.25 eV, which without the coupling would make the least direct gap 1.26 eV, as in HSE06. The coupling narrows r²SCAN's least direct gap by 0.25 eV, to 0.76 eV, which the shift makes 1.01 eV. It narrows r²SCAN's band gap by 0.27 eV, and the same change turns the 1.26 eV in HSE06 into 0.99 eV.", "Some polarisation reaches 1 per μm at 1.13 eV, and at 1.35 eV all of them do, a spread of 0.22 eV. By axis, it is first reached at 1.13 eV across c and 1.35 eV along c.", "Up to 8 eV, the mean ε₂, smoothed by 0.1 eV, has peaks of 19 at 3.8 eV and 2.0 at 7.7 eV.", "Light of 589 nm lies above the direct gap, so the index there is the real part of a complex one, which we haven't tested and which can change fast with the wavelength. The mean index rises by 0.2346 from 656 to 486 nm, for an Abbe number of 13.9, which doesn't count, since the crystal absorbs at or near those wavelengths.", "Sunlight (AM1.5G) offers 48.7 mA/cm² above the band gap of 0.99 eV, of which a film 500 nm thick on a mirror, with no reflection at its front, absorbs 41.7. With only the radiative loss of a perfect absorber with that gap, a film's efficiency would be 26.8%.", "Without the coupling, by the same functional and shift, absorption would reach 1 per μm at 1.58 eV, which is 0.32 eV above its band gap of 1.26 eV; the spread between polarisations would be 0.24 eV; at 589 nm the absorption would be 13 per μm and the index 4.29; a film's efficiency would be 26.0%.", "The remaining notes are on the crystal's structure and ground state.", "At its size, the gap in r²SCAN+rVV10 is typically 20 to 40% too narrow, by our tests, and can be under half the real one."]}, "run_times": {"this_property": ["r²SCAN single point, 2 runs (3 atoms): 4 s (144 k-points) and 7 s (450 k-points) on 4 vCPUs (AMD EPYC).", "r²SCAN single point with band energies, 2 runs (3 atoms, 144 k-points): 8 s (bands at 103 k-points) and 8 s (bands at 15 k-points) on 4 vCPUs.", "HSE06 single point with band energies (3 atoms, 196 k-points, bands at 3 k-points): 21 s on 16 vCPUs (AMD EPYC).", "r²SCAN+SOC single point with band energies (3 atoms, 144 k-points, with a search for the band edges over many further k-points): 8 s on 4 vCPUs (AMD EPYC).", "r²SCAN+SOC single point with independent-particle optics (3 atoms, 450 k-points, 28,800-point k-mesh for the optics, 74 bands): 2.8 min on 16 vCPUs (AMD EPYC).", "r²SCAN single point with independent-particle optics (3 atoms, 450 k-points, 28,800-point k-mesh for the optics, 37 bands): 33 s on 16 vCPUs (AMD EPYC).", "r²SCAN single point with independent-particle optics (3 atoms, 240 k-points, 37 bands, k·p interpolation between the k-points): 16 s on 4 vCPUs (Intel Xeon).", "Together these used 63 vCPU-minutes."]}}